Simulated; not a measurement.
{"formula": "V4GaAl3", "space_group": "C2/m", "property": "electric field gradients and quadrupole couplings", "method": {"name": "r²SCAN", "program": "dft", "known_error": "In our tests on 74 crystals, none a known magnet or with a U, 83 quadrupole couplings lay typically 10% from the measured ones, but small ones can be far off, and in four salts with nearly degenerate d orbitals Fe's Mössbauer splittings were mostly 1.6 to 3 times too large."}, "notes": ["The gradients are for atoms at rest. Vzz is the tensor's principal value of largest size. A coupling is the size of eQVzz/h, for the isotope's tabulated quadrupole moment Q (Stone, IAEA, INDC(NDS)-0833, 2021). A site's number counts its element's sites in the structure's order.", "The gradients are those of the magnetic state, whose order, uneven filling of the orbitals or slight distortion can give a site a gradient or an asymmetry that the structure's symmetry forbids. Where it makes a site's atoms differ, the largest is given. An NQR line leaves out the hyperfine field of that order, which would split it.", "The remaining notes are on the crystal's structure and ground state.", "r²SCAN can give a metal moments that are too large, or that the real one lacks, and can choose the wrong order.", "r²SCAN's large moments on V made several metals' volumes over 5% too large in our tests."], "caution": "Some of these results are doubtful; see the notes after them.", "values": {"sites": {"V1": {"Vzz_1e21_V_per_m2": 3.52, "asymmetry": 0.93, "isotope": "51V", "quadrupole_coupling_size_MHz": 4.43, "highest_NQR_line_MHz": 0.861}, "V2": {"Vzz_1e21_V_per_m2": -3.83, "asymmetry": 0.81, "isotope": "51V", "quadrupole_coupling_size_MHz": 4.82, "highest_NQR_line_MHz": 0.96}, "Ga": {"Vzz_1e21_V_per_m2": -6.85, "asymmetry": 0.24, "isotope": "69Ga", "quadrupole_coupling_size_MHz": 28.3, "highest_NQR_line_MHz": 14.3}, "Al1": {"Vzz_1e21_V_per_m2": -2.36, "asymmetry": 0.43, "Vzz_axis": "at 41° to its shortest bond (to V)", "isotope": "27Al", "quadrupole_coupling_size_MHz": 8.38, "highest_NQR_line_MHz": 2.43}, "Al2": {"Vzz_1e21_V_per_m2": -2.84, "asymmetry": 0.29, "Vzz_axis": "at 41° to its shortest bond (to V)", "isotope": "27Al", "quadrupole_coupling_size_MHz": 10.1, "highest_NQR_line_MHz": 2.97}}}, "structure": {"cell": {"a": 9.071, "b": 3.489, "c": 8.168, "beta": 116.79}, "sites": [["V", "4i", 0.2499, 0, 0.3743], ["V", "4i", 0.2508, 0, 0.8761], ["Ga", "2a", 0, 0, 0], ["Al", "2c", 0, 0, 0.5], ["Al", "4i", 0.4996, 0, 0.7502]], "relaxed_in": "r²SCAN", "starting_structure": "a calculated one from the Alexandria database"}, "ground_state": {"method": "r²SCAN", "program": "dft", "energy_above_hull_meV_per_atom": 32, "magnetic_order": "antiferromagnetic"}, "notes_on_the_results": {"notes": ["By Löwdin's projections, Al1's p orbital along the axis of Vzz holds 0.99 electrons, and the two across it 0.76 each on average; Al2's p orbital along the axis of Vzz holds 0.99 electrons, and the two across it 0.73 each on average. These counts move charge from anions to cations, so they compare only between sites with like neighbours, and to about 0.03 electron. In our tests such counts followed large changes of a gradient, but not always those of about 10%.", "At V1, V2 and Ga, a coarser mesh of k-points may change the gradient by up to a quarter, or by 0.04 × 10²¹ V/m² where it is small.", "Where the asymmetry is near 1, Vzz's sign and axis say little."]}, "run_times": {"this_property": ["r²SCAN single point with electric field gradients, 2 runs (8 atoms, spin-polarised): 2.0 min (1,512 k-points) and 3.6 min (3,375 k-points) on 16 vCPUs (AMD EPYC).", "r²SCAN single point (8 atoms, 810 k-points, spin-polarised): 50 s on 16 vCPUs (AMD EPYC).", "Together these used 1.7 vCPU-hours."]}}